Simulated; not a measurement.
{"formula": "BiAsO4", "space_group": "P2_1/c", "property": "point defect", "of": {"defect": "interstitial Bi"}, "method": {"name": "r²SCAN supercell at one k-point, searched from several starting structures in PBEsol, corrected for its size, and set against HSE06's band edges", "program": "VASP 6.6.1, with our DFT code for the band edges and the permittivity, and pydefect 0.10.1 for the correction"}, "notes": ["Charges from +5 to −1 were calculated, in a supercell of 72 atoms whose images lie 9.9 Å apart. There, at one mean-value k-point, away from Γ, VASP relaxed 26 defect structures with PBEsol, and then, with r²SCAN, the best at each charge that the defect held. A relaxation stops, often at its first step in the second functional, once it is predicted to gain under 4 meV more in the first or 8 meV in the second, and that gain is counted. One that runs out of steps may have up to 50 meV left. The size correction (after Kumagai and Oba) uses a static permittivity of 23 to 73 by axis.", "The band edges are HSE06's, by our DFT code, 4.8 eV apart. Aligned by the mean electrostatic potential, HSE06's valence-band top lies 0.63 eV below r²SCAN's, and its conduction-band bottom 0.27 eV above r²SCAN's, whose gap is 3.92 eV with the supercell's settings. These values leave out spin–orbit coupling, which narrows the ground state's gap by 0.48 eV. Unless it is said below, a deep level stays put while those edges move, so its depth changes by that edge's shift.", "Each charge's spin was chosen at a k-point that splits degenerate levels, and in PBEsol unless another came close there, so a higher one may be the true one. Only its likeliest places were calculated, so a lower one may have been missed. Only the nearest neighbours are listed, so longer bonds may be left out.", "The remaining notes are on the crystal's structure and ground state.", "With spin–orbit coupling a gap in r²SCAN is usually too narrow, so it needn't be nearer the real one than the gap without."], "caution": "Some of these results are doubtful; see the notes after them.", "structure": {"cell": {"a": 6.744, "b": 7.206, "c": 8.301, "beta": 126.66}, "sites": [["Bi", "4e", 0.1971, 0.1323, 0.2824], ["As", "4e", 0.3137, 0.6636, 0.202], ["O", "4e", 0.1347, 0.6433, 0.6124], ["O", "4e", 0.1629, 0.5035, 0.2372], ["O", "4e", 0.3599, 0.6018, 0.0267], ["O", "4e", 0.3878, 0.2076, 0.1084]], "relaxed_in": "r²SCAN", "starting_structure": "a measured one from the Crystallography Open Database"}, "values": {"stable_charges": null, "transition_levels": null, "formation_energy_with_fermi_level_at_valence_band_top_eV": null, "formation_energy_with_fermi_level_in_mid_gap_eV": null}, "ground_state": {"method": "r²SCAN", "program": "our DFT code", "energy_above_hull_meV_per_atom": 0, "magnetic_order": "none"}, "notes_on_the_results": {"notes": ["The defect's levels aren't settled, since at a charge of +1 the whole cell rearranged. Started from the same rearrangement, the perfect supercell gains nothing that matters in PBEsol, so the rearrangement is the defect's own, and reaches too far for this cell.", "The study goes on without counting those runs of the defect, so none of the numbers below is settled. As the Fermi level rises through the gap, the defect's charge goes from +5 to +4, then +3, then 0, then −1. (+5/+4) lies 0.49 eV above the valence-band top and 4.33 eV below the conduction-band bottom. (+4/+3) lies 0.66 eV above the valence-band top and 4.16 eV below the conduction-band bottom. (+3/0) lies 3.06 eV above the valence-band top and 1.75 eV below the conduction-band bottom. It takes more than one electron at once (negative U), and there the charge +2 lies 0.36 eV higher and +1 lies 0.54 eV higher. (0/−1) lies 3.24 eV above the valence-band top and 1.58 eV below the conduction-band bottom.", "At a charge of +3, it has 5 O at 2.20 to 2.51 Å. At a charge of +4, with one unpaired electron and 84% of the atoms' spin on six O and one Bi, it has 6 O at 2.21 to 2.36 Å. At a charge of +5, it has 6 O at 2.13 to 2.21 Å. At a charge of 0, with one unpaired electron and 65% of the atoms' spin on two Bi, it has 4 O at 2.23 to 2.51 Å, and 2 O atoms have moved 1.1 to 1.3 Å away from it. At a charge of −1, it has 4 O at 2.25 to 2.47 Å, and 2 O atoms have moved 1.1 to 1.3 Å away from it.", "Formation energy, not settled: 2.29 eV with the Fermi level in mid-gap (−6.08 eV at the valence-band top and 2.68 eV at the conduction-band bottom), under the conditions of growth that favour the defect most, with a chemical potential, counted from the element at 0 K, of −0.48 eV for Bi, in equilibrium with solid Bi₂₄O₃₃(AsO₄)₂ (structure by analogy) and solid BiAsO₃ (structure by analogy). Under the conditions that favour it least, it costs 2.18 eV more. Where the energy is below zero, the defect would form until it had moved the Fermi level.", "At a charge of −1 the defect can capture a hole from the valence-band top, which frees 3.24 eV. Its luminescence isn't settled, since its levels aren't, so these numbers are only for information. The atoms then move, by 4.8 amu^½ Å in mass-weighted distance, and give 0.82 eV to phonons, so the emission peaks at 2.42 eV. Of that relaxation, 0.33 eV is the correction for the cell's size, mostly for the ions' polarisation beyond it. The motion and its forces are only those within the cell. By the forces that set off that motion, the phonons' mean energy is 46 meV, and so the Huang–Rhys factor is 18. That makes the band 0.46 eV wide at half its height in the cold, and 0.54 eV at 300 K. The two states' parabolas cross 1.8 eV up, which is the classical barrier to capture without light. Any error in HSE06's gap passes into these energies.", "At a charge of +1 at least one starting structure didn't settle, or rearranged the whole cell, and is left out. At a charge of +5 the correction for the cell's size is 2.8 eV. It takes the charge as a point, and hasn't been tested here at so high a charge, so what rests on that state is less sure than usual.", "These further numbers aren't settled. Another state at a charge of +1 isn't counted, since the whole cell rearranged. If it is counted, then by r²SCAN's own states, at +5, +4, +3, +2, +1, 0 and −1, the uncounted state at a charge of +1 misses being stable by 0.30 eV.", "Another form of this crystal is 1 meV per atom lower, so this one may be unstable to a distortion that this supercell can't hold.", "The remaining notes are on the crystal's structure and ground state.", "Without spin–orbit coupling, a wide gap in r²SCAN of an oxide of Bi is typically within about 10% of the measured edge of absorption."], "on_the_method": {"known_error": "This sort of defect wasn't checked systematically, but donors' levels deeper than 0.1 eV were 0.4 eV from measured ones on average, and anion vacancies' 0.6 eV; formation energies were 0.5 eV off for Schottky and Frenkel pairs, nearly all in halides, and a like calculation of neutral oxygen vacancies was 0.8 eV off."}}, "run_times": {"this_property": ["Our DFT code, r²SCAN single point (24 atoms, 36 k-points): 14 s on 4 vCPUs (AMD EPYC).", "Our DFT code, HSE06 single point with band energies (24 atoms, 20 k-points, bands at 5 k-points): 2.2 min on 16 vCPUs (AMD EPYC).", "Our DFT code, r²SCAN single point with band energies (24 atoms, 60 k-points, bands at 4 k-points): 23 s on 4 vCPUs (AMD EPYC).", "Our DFT code, r²SCAN DFPT Γ-point phonons, permittivity and Born charges with their ground state (24 atoms, 36 k-points, further k-points of its own for the field's response): 76 s on 16 vCPUs (AMD EPYC).", "pydefect, finite-size charge corrections, 32 runs: 2 to 4 s each on 4 vCPUs (AMD EPYC), summing to 76 s.", "Its runs, timed or not, include those on the perfect crystal, and any on an element, but not those behind its hull of competing phases."]}}